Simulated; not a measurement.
{"material": "amorphous SiO₂/largely crystalline HfO₂ with an oxide layer of 50% La and 50% Tm", "family": "dipole layers between amorphous silica and largely crystalline hafnia", "design": {"dopant": "La", "codopant": "Tm", "share": 50}, "added_cations_1e14_per_cm2": {"La": 3.63, "Tm": 3.63}, "method": "Learned potentials made this structure. NEP89 quenched the two films, and PET-MAD relaxed them, and then, with every mass set to 25 u, melted the middle of the stack at 5000 K, held it at 3200 K for 4.5 ps, cooled it to 1400 K in 9 ps and then to 100 K, and relaxed it. r²SCAN in our DFT code at 500 eV (PAW, Γ point, dipole correction) then relaxed it for up to 12 steps, towards 0.12 eV/Å. Atoms tagged 0 stayed where the potentials put them, and those tagged 2 moved as one body. The undoped stacks' and crystalline oxides' values were calculated beforehand in our DFT code, with the same PAW files. A threshold shift is the vacuum step of a blank, which is the same stack with a layer of HfO₂, less this stack's. The learned potential is poor for open 4f shells, so it melted Lu in place of Tm, and only the DFT relaxation tells the two apart. There Tm is trivalent, with its 4f electrons held in the core, so their levels are left out of the gap.", "check_against_measurements": "This method missed its check: for six elements, differences between mean shifts were 0.32 V off, where 0.25 was allowed and predicting no change gives 0.44. That supports a large change's direction, and not its size. The other quantities are unchecked. No measured shift was compared for Tm.", "limits": "There is no silicon channel, gate metal or fixed charge, and the layer was put at the interface by hand. The potentials have no explicit long-range electrostatics. PET-MAD's energies favour large dipoles more than r²SCAN's do, so it probably exaggerates differences between layers. The slab's free faces can set its gap. The melt's height is fixed by an assumed volume for each oxide, which the added thickness mostly repeats.", "note": "This is one small glass. Its step scatters from glass to glass by 0.6 to 1.2 V, depending on the layer, so only the mean of many is a prediction. A state's shares are as our DFT code divides it among the atoms, and another division would give other shares.", "caution": "Some of these results are doubtful; see the notes after them.", "zero_of_the_shifts": "The blank only adds HfO₂ to HfO₂, which should shift nothing, yet its vacuum step lies 0.26 ± 0.05 V from that of the stack with no layer, for an unknown cause. So the zero of these shifts is unsure by about that much, and those from the blank were mostly more negative than the measured ones.", "threshold_shift_of_all_cells_V": {"mean": -0.441, "standard_error": 0.075, "cells": 128, "mean_from_the_stack_with_no_layer": -0.177}, "r2SCAN": {"vacuum_step_hafnia_less_silica_eV": -0.482, "slab_gap_eV": 3.806, "highest_filled_state_shares": {"O": 0.95, "Si": 0.0, "Hf": 0.05, "La": 0.0, "Tm": 0.0}, "lowest_empty_state_shares": {"O": 0.5, "Si": 0.03, "Hf": 0.16, "La": 0.2, "Tm": 0.11}, "threshold_shift_V": -1.012, "largest_force_left_eV_per_angstrom": 0.066, "dopants": {"La": {"effective_coordination_number": 5.76, "oxygen_bond_angstrom": 2.472, "share_of_its_oxygens_on_Si": 0.37, "share_of_its_oxygens_on_Hf": 0.68}, "Tm": {"effective_coordination_number": 5.18, "oxygen_bond_angstrom": 2.216, "share_of_its_oxygens_on_Si": 0.13, "share_of_its_oxygens_on_Hf": 0.8}}, "Si_O_Si_bridges": 44, "oxygens_on_one_Si": 8, "O_O_bonds": 0}, "HSE06_on_that_structure": {"vacuum_step_hafnia_less_silica_eV": -0.557, "slab_gap_eV": 4.88}, "structure_from_the_learned_potentials": {"cell_angstrom": [10.5, 10.5, 29.0], "elements": "O Si Si O O Si Si O O Si O O Si O O O O O Si O O O O O O O O O Si O O Si O O O Si Si O O O Si O O O Si O O Si O O Si Si Si O Si O O O O Si O O Si Si Si O Si Si O O O O Hf Hf O Hf Hf O O O Hf Hf O O O O O O O O O O Hf O O O Hf Hf Hf O O O O O O Hf O Hf O O O O O O O O O Hf Hf Hf O O O Hf O O O Hf O O Hf Hf Hf O O Hf O O Hf O O Hf O Hf O O La La O O O O Tm O La O O La O O O Tm Tm Tm", "tags": "10001011111010010011000010101010111011110000100001011100011010100010011012111211221212221212222112122111222112121122222121111112121121222211112211111111111111111111", "positions_angstrom": [[10.435, 0.164, 9.741], [2.773, 7.508, 5.938], [5.548, 6.995, 6.743], [3.584, 1.217, 7.684], [2.858, 1.713, 10.052], [3.217, 6.475, 8.449], [10.473, 4.861, 10.411], [3.182, 2.847, 12.298], [4.759, 10.291, 9.719], [5.971, 6.693, 11.084], [8.16, 2.379, 9.363], [2.497, 7.604, 7.538], [0.911, 0.738, 13.924], [8.548, 8.969, 5.781], [0.393, 4.509, 6.517], [10.018, 9.041, 11.762], [6.854, 7.806, 7.255], [10.115, 5.268, 8.88], [4.177, 1.232, 9.214], [4.543, 7.044, 11.855], [9.142, 8.653, 8.351], [6.147, 5.694, 5.981], [2.276, 0.732, 5.551], [8.913, 0.657, 7.318], [1.255, 3.852, 10.51], [10.33, 0.14, 5.173], [1.021, 0.677, 12.243], [8.212, 4.478, 7.224], [10.289, 0.132, 11.35], [4.796, 1.503, 5.401], [9.302, 3.95, 11.071], [2.027, 4.667, 6.471], [2.902, 6.67, 9.984], [9.055, 1.196, 11.598], [5.364, 2.322, 9.675], [0.05, 9.358, 8.771], [5.269, 3.961, 9.434], [6.894, 6.417, 12.397], [6.313, 8.075, 10.275], [9.857, 0.57, 14.286], [6.69, 4.342, 6.682], [7.545, 0.778, 5.057], [4.416, 7.71, 5.786], [2.776, 3.269, 6.061], [6.2, 9.748, 10.369], [5.593, 3.934, 7.824], [2.401, 5.958, 5.503], [9.656, 5.201, 7.333], [9.346, 6.672, 6.722], [6.308, 10.185, 11.928], [8.824, 0.057, 5.786], [2.718, 3.182, 10.762], [0.519, 7.84, 11.197], [0.804, 8.251, 9.657], [1.202, 10.078, 5.878], [2.55, 5.073, 7.959], [4.798, 6.534, 8.103], [1.935, 7.908, 12.005], [3.78, 4.182, 10.024], [6.364, 1.635, 5.814], [7.234, 2.826, 12.073], [6.475, 1.238, 7.396], [8.404, 2.61, 10.976], [3.366, 1.736, 6.168], [7.773, 1.135, 8.38], [0.888, 9.844, 7.469], [2.972, 6.695, 11.603], [8.456, 7.984, 7.046], [6.737, 3.186, 5.569], [2.444, 5.396, 12.335], [7.356, 10.433, 9.431], [1.851, 8.677, 5.285], [4.586, 4.594, 19.35], [4.591, 2.124, 23.517], [2.208, 7.549, 19.276], [8.271, 3.721, 19.879], [1.102, 9.258, 19.616], [2.84, 0.975, 23.941], [4.554, 9.266, 17.946], [1.132, 4.922, 17.896], [2.838, 10.041, 22.414], [6.343, 10.04, 22.412], [7.948, 3.649, 17.885], [4.591, 3.377, 21.935], [10.486, 6.296, 11.211], [6.343, 8.667, 23.882], [9.841, 8.666, 23.893], [8.102, 8.629, 21.93], [9.328, 6.189, 16.533], [2.839, 6.228, 23.942], [6.328, 9.369, 20.152], [4.591, 0.652, 22.126], [9.838, 4.786, 22.418], [8.09, 5.905, 22.122], [6.342, 0.975, 23.94], [2.75, 4.882, 20.229], [5.046, 2.522, 16.564], [4.59, 7.374, 23.514], [0.822, 5.926, 16.184], [1.083, 8.628, 21.93], [8.093, 3.379, 21.933], [8.689, 1.856, 19.638], [10.151, 2.012, 16.885], [4.771, 6.576, 19.214], [1.09, 0.656, 22.125], [2.837, 4.788, 22.42], [4.589, 5.902, 22.127], [1.116, 5.875, 19.61], [5.85, 9.963, 14.565], [6.342, 3.416, 23.888], [5.393, 4.725, 17.312], [8.093, 0.655, 22.122], [7.58, 7.502, 18.181], [1.404, 10.261, 17.943], [1.09, 3.377, 21.938], [2.836, 8.668, 23.882], [6.34, 6.227, 23.941], [8.093, 2.122, 23.516], [6.34, 4.788, 22.417], [8.199, 8.769, 19.742], [4.592, 8.627, 21.93], [6.677, 1.248, 16.83], [4.066, 2.845, 18.342], [8.52, 1.537, 17.736], [2.754, 6.565, 16.122], [1.687, 2.119, 14.397], [9.84, 4.918, 20.238], [8.092, 7.374, 23.513], [5.777, 2.545, 14.497], [9.836, 3.414, 23.892], [9.296, 8.181, 16.947], [2.541, 4.048, 13.873], [1.087, 7.375, 23.514], [3.399, 3.765, 15.778], [9.837, 6.223, 23.942], [9.841, 10.036, 22.416], [9.84, 0.971, 23.943], [1.088, 5.903, 22.126], [4.425, 8.457, 19.739], [6.704, 5.641, 15.098], [5.137, 7.69, 15.716], [4.516, 5.742, 15.78], [2.84, 3.417, 23.893], [1.09, 2.121, 23.52], [9.785, 9.909, 20.326], [2.039, 10.134, 14.405], [4.048, 0.776, 13.678], [7.6, 0.842, 13.691], [7.949, 8.57, 15.498], [2.92, 9.812, 20.325], [0.59, 7.997, 16.152], [0.881, 4.809, 14.624], [6.318, 4.394, 13.363], [6.411, 4.484, 20.208], [1.816, 2.175, 17.133], [4.413, 5.084, 13.902], [6.039, 5.212, 10.253], [2.736, 8.977, 16.397], [10.116, 7.753, 18.978], [8.392, 9.914, 17.925], [3.838, 1.037, 16.084], [6.278, 9.536, 16.747], [6.543, 7.783, 14.147], [7.423, 5.58, 17.149]]}, "structure_after_r2SCAN": {"cell_angstrom": [10.5, 10.5, 29.0], "elements": "O Si Si O O Si Si O O Si O O Si O O O O O Si O O O O O O O O O Si O O Si O O O Si Si O O O Si O O O Si O O Si O O Si Si Si O Si O O O O Si O O Si Si Si O Si Si O O O O Hf Hf O Hf Hf O O O Hf Hf O O O O O O O O O O Hf O O O Hf Hf Hf O O O O O O Hf O Hf O O O O O O O O O Hf Hf Hf O O O Hf O O O Hf O O Hf Hf Hf O O Hf O O Hf O O Hf O Hf O O La La O O O O Tm O La O O La O O O Tm Tm Tm", "tags": "10001011111010010011000010101010111011110000100001011100011010100010011012111211221212221212222112122111222112121122222121111112121121222211112211111111111111111111", "positions_angstrom": [[10.424, 0.171, 9.716], [2.773, 7.508, 5.938], [5.548, 6.995, 6.743], [3.584, 1.217, 7.684], [2.838, 1.696, 10.027], [3.217, 6.475, 8.449], [10.457, 4.869, 10.415], [3.172, 2.875, 12.234], [4.77, 10.288, 9.743], [5.978, 6.706, 10.987], [8.175, 2.388, 9.328], [2.497, 7.604, 7.538], [0.896, 0.795, 13.855], [8.548, 8.969, 5.781], [0.393, 4.509, 6.517], [10.029, 9.055, 11.744], [6.854, 7.806, 7.255], [10.115, 5.268, 8.88], [4.171, 1.216, 9.218], [4.581, 7.12, 11.815], [9.142, 8.653, 8.351], [6.147, 5.694, 5.981], [2.276, 0.732, 5.551], [8.913, 0.657, 7.318], [1.228, 3.848, 10.487], [10.33, 0.14, 5.173], [1.0, 0.743, 12.176], [8.212, 4.478, 7.224], [10.276, 0.144, 11.324], [4.796, 1.503, 5.401], [9.284, 3.953, 11.068], [2.027, 4.667, 6.471], [2.93, 6.703, 9.972], [9.033, 1.194, 11.565], [5.355, 2.306, 9.67], [0.05, 9.358, 8.771], [5.244, 3.938, 9.422], [6.957, 6.474, 12.245], [6.292, 8.035, 10.095], [9.851, 0.6, 14.236], [6.69, 4.342, 6.682], [7.545, 0.778, 5.057], [4.416, 7.71, 5.786], [2.776, 3.269, 6.061], [6.223, 9.686, 10.324], [5.593, 3.934, 7.824], [2.401, 5.958, 5.503], [9.656, 5.201, 7.333], [9.346, 6.672, 6.722], [6.413, 9.942, 11.914], [8.824, 0.057, 5.786], [2.689, 3.176, 10.712], [0.524, 7.849, 11.191], [0.808, 8.248, 9.647], [1.202, 10.078, 5.878], [2.55, 5.073, 7.959], [4.798, 6.534, 8.103], [1.95, 7.938, 11.984], [3.746, 4.166, 9.958], [6.364, 1.635, 5.814], [7.188, 2.794, 11.978], [6.475, 1.238, 7.396], [8.4, 2.603, 10.943], [3.366, 1.736, 6.168], [7.773, 1.135, 8.38], [0.888, 9.844, 7.469], [3.004, 6.742, 11.582], [8.456, 7.984, 7.046], [6.737, 3.186, 5.569], [2.46, 5.43, 12.257], [7.361, 10.434, 9.419], [1.851, 8.677, 5.285], [4.634, 4.639, 19.141], [4.642, 2.157, 23.24], [2.222, 7.594, 18.929], [8.32, 3.757, 19.617], [1.139, 9.287, 19.351], [2.891, 1.008, 23.664], [4.55, 9.345, 17.736], [1.152, 4.99, 17.64], [2.889, 10.074, 22.137], [6.395, 10.072, 22.135], [7.986, 3.716, 17.624], [4.642, 3.41, 21.658], [10.482, 6.307, 11.21], [6.394, 8.7, 23.605], [9.892, 8.699, 23.616], [8.153, 8.662, 21.653], [9.298, 6.306, 16.262], [2.89, 6.261, 23.665], [6.376, 9.427, 19.872], [4.642, 0.685, 21.849], [9.89, 4.819, 22.141], [8.142, 5.937, 21.845], [6.393, 1.008, 23.663], [2.783, 4.94, 19.965], [5.13, 2.575, 16.393], [4.642, 7.407, 23.237], [0.786, 5.985, 15.937], [1.134, 8.661, 21.653], [8.144, 3.412, 21.656], [8.721, 1.895, 19.37], [10.247, 2.111, 16.696], [4.802, 6.625, 18.934], [1.141, 0.688, 21.848], [2.888, 4.82, 22.143], [4.64, 5.934, 21.85], [1.149, 5.925, 19.35], [5.734, 10.038, 14.455], [6.393, 3.449, 23.611], [5.412, 4.75, 17.106], [8.144, 0.688, 21.845], [7.534, 7.703, 17.826], [1.443, 10.298, 17.701], [1.141, 3.41, 21.661], [2.888, 8.7, 23.605], [6.392, 6.259, 23.664], [8.144, 2.155, 23.239], [6.392, 4.821, 22.14], [8.272, 8.848, 19.454], [4.643, 8.66, 21.653], [6.753, 1.279, 16.561], [4.147, 2.876, 18.187], [8.591, 1.626, 17.465], [2.731, 6.555, 15.753], [1.678, 2.168, 14.304], [9.884, 4.953, 19.961], [8.143, 7.407, 23.236], [5.821, 2.617, 14.367], [9.888, 3.447, 23.615], [9.31, 8.306, 16.609], [2.514, 4.091, 13.788], [1.138, 7.408, 23.238], [3.437, 3.799, 15.618], [9.889, 6.256, 23.666], [9.892, 10.069, 22.139], [9.892, 1.004, 23.666], [1.139, 5.936, 21.85], [4.478, 8.506, 19.497], [6.708, 5.732, 14.921], [5.146, 7.736, 15.553], [4.54, 5.782, 15.577], [2.892, 3.45, 23.616], [1.141, 2.154, 23.243], [9.84, 9.973, 20.055], [2.035, 10.19, 14.287], [3.999, 0.872, 13.589], [7.578, 0.85, 13.688], [7.959, 8.748, 15.164], [2.957, 9.834, 20.061], [0.605, 8.057, 15.872], [0.795, 4.809, 14.428], [6.377, 4.452, 13.228], [6.484, 4.567, 19.941], [1.914, 2.221, 17.05], [4.454, 5.089, 13.725], [6.002, 5.186, 10.24], [2.785, 8.961, 16.191], [10.091, 7.798, 18.708], [8.488, 10.016, 17.658], [3.88, 1.123, 15.946], [6.315, 9.552, 16.616], [6.464, 7.943, 13.885], [7.411, 5.698, 16.954]]}, "notes_on_the_results": {"known_limit": "Where our DFT code holds a lanthanide's 4f shell in the core, it uses pslibrary's PAW files with an added f projector. That projector was set by agreement with VASP, so a repeat in VASP isn't wholly independent. "}, "run_times": ["melt and quench of 2 cells with the learned potential PET-MAD, 64 runs (164 atoms): 2,121 to 5,505 s each on 4 vCPUs (AMD EPYC, Intel Xeon).", "r²SCAN relaxation in our DFT code, 128 runs (164 atoms): 119 to 1,366 s each on 16 vCPUs (AMD EPYC, Intel Xeon).", "HSE06 single point in our DFT code, 4 runs (164 atoms): 464 to 1,400 s each on 16 vCPUs (AMD EPYC, Intel Xeon)."]}